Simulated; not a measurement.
{"formula": "Sc3B4", "space_group": "Immm", "property": "optical response and colour of a metal", "method": {"name": "r²SCAN", "program": "dft", "known_error": "In our tests on 21 metals, its reflectance near 633 nm missed the measured one by 4 percentage points in the median, but by 19 to 28 in copper, TiN and AuAl₂, and in an earlier test by 38 in VN."}, "notes": ["The spectrum is that of independent particles, without local fields or spin–orbit coupling. The free electrons' damping isn't calculated, but taken as 0.1 eV. The transitions between bands are smeared by 0.1 eV, and their lifetimes, which would smooth peaks and dips, are left out.", "The remaining notes are on the crystal's structure and ground state.", "r²SCAN can give a metal moments that are too large, or that the real one lacks, and can choose the wrong order."], "caution": "Some of these results are doubtful; see the notes after them.", "structure": {"cell": {"a": 3.168, "b": 3.538, "c": 14.931}, "sites": [["Sc", "2a", 0, 0, 0], ["Sc", "4j", 0.5, 0, 0.1793], ["B", "4i", 0, 0, 0.4391], ["B", "4j", 0.5, 0, 0.3792]], "relaxed_in": "r²SCAN", "starting_structure": "a calculated one from the Alexandria database"}, "values": {"unscreened_plasma_energy_of_free_electrons_eV": null, "reflectance_percent": null, "colour_CIELAB": null}, "ground_state": {"method": "r²SCAN", "program": "dft", "energy_above_hull_meV_per_atom": 67, "magnetic_order": "ferromagnetic"}, "notes_on_the_results": {"notes": ["The DFT code's run for the spectrum lost most of the crystal's weak moments, so these figures aren't those of its magnetic state. They aren't given as values.", "The free electrons' plasma energy is 3.50 eV (4.2 along a, 2.9 along b and 3.2 along c). The plasmon is given for light polarised along a, where the crystal conducts best. That polarisation's ε₁ first rises through zero at 1.29 eV, but with an ε₂ of 13 that is too damped to count as a plasmon. The lowest zero that is sharp, or has little loss, is the plasmon at 18.70 eV.", "The transitions between bands give a mean ε₂ of 38 at 0.5 eV, 19 at 1 eV, 14 at 2 eV, 10 at 3 eV and 6.7 at 5 eV. Up to 8 eV, it has a local peak of 15 at 2.2 eV. For light polarised along a, their ε₂ is already over 1 at 0.3 eV, the lowest energy that is looked at, so no onset is given. A clear window, in which it stays under 1 just above the plasmon, is looked for only where the plasmon lies under 5 eV.", "At 633 nm (1.96 eV) the mean ε is 6.8 + 14i, which carries no surface plasmon at this wavelength, so that the quality −ε₁/ε₂ counts as 0, and a flat surface reflects 42%, as a mean over polarisations. By axis, ε is 6.4 + 16i along a, 7.4 + 9.7i along b and 6.6 + 16i along c. By axis it reflects 45% along a, 36% along b and 46% along c, a contrast of 10 points.", "It reflects 43% at 450 nm, 45% at 550 nm and 42% at 650 nm. In daylight that is a lightness L* of 73, with a* = −3 (red is positive and green negative) and b* = 2 (yellow is positive and blue negative), for a chroma of 4.", "An opaque piece absorbs 53% of sunlight (AM1.5G), and a free film 10 nm thick, with its ε averaged over directions, would pass 30% of daylight.", "A sphere of it in water, far smaller than the wavelength, has a cross-section for absorption, in μm² for each μm³, of 16 from 400 to 700 nm and 8.5 from 700 to 1350 nm, as means over photon energy. It has no strong, clear peak between 0.5 and 5 eV, but rises to 52 by 5 eV. The sphere's plasmon needs ε₁ near −3.5 and a small ε₂.", "From 800 to 2500 nm the transitions between bands give a mean ε₂ of 20. Within that range their ε₂ is 38 at 0.5 eV, 27 at 0.75 eV, 19 at 1 eV, 12 at 1.25 eV and 11 at 1.5 eV.", "From 6.65 eV to 8 eV, the highest that is looked at, ε₁ is negative for one polarisation and positive for another, and that is the widest of several such stretches. But to count as hyperbolic it has to be larger in size than ε₂ in both, and no such range is 0.05 eV wide. Within that stretch it comes nearest at 7.68 eV, where ε is 1.3 + 5.6i along a, 1.2 + 5.1i along b and −1.1 + 5.1i along c."]}, "run_times": {"this_property": ["r²SCAN single point with independent-particle optics (7 atoms, 1,024 k-points, 43 empty bands, spin-polarised): 2.2 min on 16 vCPUs (AMD EPYC)."]}}